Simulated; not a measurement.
{"formula": "Bi12SiO20", "space_group": "I23", "property": "relaxed structure and formation energy", "method": {"name": "r²SCAN", "program": "dft", "known_error": "On oxides and halides in our tests, it missed measured formation enthalpies by 0.07 eV per atom and volumes by 1% on average. Its competing phases and elements may have used one too. Put on one zero, their energies agreed within 0.13 meV per atom in nine of ten, but about one magnetic run in fifty ended in another state."}, "notes": ["A learned potential took the relaxation's first steps, and DFT finished it. No distortion of lower symmetry was looked for, except any that an order of spins or orbitals brings, so the crystal may be unstable against one.", "The values with spin–orbit coupling rest on a further run, with no atom moved. All the others leave it out. In our tests on four compounds of Pb, formation energies lay 0.12 eV per atom below measured enthalpies on average without the coupling, and 0.03 below with it.", "The hull is built from a list of measured and predicted phases of these elements, in the same method. Most of those were relaxed by a learned potential and then loosely by DFT, which in a few left the potential's cell as it was.", "Without spin–orbit coupling, which lowers free atoms of Tl, Pb, Bi and Po, the cohesive energy is too high.", "A label such as O1 counts that element's sites, in the structure's order.", "The formation energy is relative to rhombohedral Bi, diamond Si and O₂ molecules.", "Our list of phases has no other structure of this formula, so none was compared.", "With spin–orbit coupling a gap in r²SCAN is usually too narrow, so it needn't be nearer the real one than the gap without."], "caution": "Some of these results are doubtful; see the notes after them.", "structure": {"cell": {"a": 10.147}, "sites": [["Bi", "24f", 0.0162, 0.1759, 0.3178], ["Si", "2a", 0, 0, 0], ["O", "8c", 0.1972, 0.1972, 0.1972], ["O", "8c", 0.4061, 0.4061, 0.4061], ["O", "24f", 0.0136, 0.3667, 0.7503]], "relaxed_in": "r²SCAN", "before_relaxation": {"source": "a measured one from the Crystallography Open Database", "space_group": "I23", "cell": {"a": 10.104}, "sites": [["Bi", "24f", 0.0159, 0.1757, 0.3173], ["Si", "2a", 0, 0, 0], ["O", "8c", 0.1965, 0.1965, 0.1965], ["O", "8c", 0.406, 0.406, 0.406], ["O", "24f", 0.0147, 0.3655, 0.7528]]}}, "values": {"formation_energy_eV_per_atom": -1.469, "energy_above_hull_meV_per_atom": 0, "cohesive_energy_eV_per_atom": 4.16, "band_gap_eV": 2.91, "gap_is_direct": false, "least_direct_gap_eV": 3.22, "density_g_per_cm3": 9.08, "volume_Å3_per_atom": 15.83, "magnetic_order": "none", "formation_energy_with_spin_orbit_eV_per_atom": -1.313, "band_gap_with_spin_orbit_eV": 2.56, "least_direct_gap_with_spin_orbit_eV": 2.77, "dimensions_of_bonding": 3, "is_polar": false, "nearest_neighbours_Å": {"Si–O": 1.65, "Bi–O": 2.08}, "neighbours": {"Bi": "5 O (3 at 2.08 to 2.22 and 2 at 2.61 to 2.66 Å) [1 more O at 3.09 Å]", "Si": "4 O at 1.65 Å [SiO₄ tetrahedron]", "O1": "3 Bi at 2.22 Å", "O2": "1 Si at 1.65 Å and 3 Bi at 2.66 Å", "O3": "3 Bi (1 at 2.08, 1 at 2.22 and 1 at 2.61 Å, the nearest two 120° apart)"}, "shortest_distances_of_other_pairs_Å": {"Bi–Bi": 3.58, "Bi–Si": 3.69}, "lowest_mixture_of_other_formulas": [{"formula": "Bi2O3", "space_group": "P2_1/c", "share_of_atoms": 0.808, "formation_energy_eV_per_atom": -1.284, "structure_is_from": "the Materials Project"}, {"formula": "Bi4Si3O12", "space_group": "I-43d", "share_of_atoms": 0.192, "formation_energy_eV_per_atom": -2.179, "structure_is_from": "the Materials Project"}], "energy_above_that_mixture_meV_per_atom": -13}, "measured": ["Measured at an unlisted temperature: a = 10.104 Å (Appl. Phys. A 74, S1016, 2002; COD 1533225). The relaxed volume is 1.3% larger. In the measured cell, the relaxed fractional coordinates put every atom within 0.03 Å of its measured place.", "The measured optical gap is 3.25 eV, at an unstated temperature, by spectroscopic ellipsometry, on a single crystal, taken here to be of the form with space group I23 (Isik et al., Materials Science in Semiconductor Processing, 2020).", "The measured melting point is 1168 K (quoted by Matusevich, thesis, 2011).", "The measured highest infrared-active phonon that isn't an LO mode is 822 cm⁻¹, at 90 K, by infrared spectroscopy (quoted by Arenas et al., Physical Review B, 2015).", "The measured electronic permittivity is 5.7, from the refractive index (quoted by Biaggio et al., Physical Review Letters, 1997).", "The measured electron mobility is 3.4 cm²/(V s), at room temperature, by holographic time of flight, on single crystals (Biaggio et al., Physical Review Letters, 1997).", "Measured: band gap 3.4 eV (80 K, photocurrent excitation).", "Measured: band gap 3.2 eV (single crystal).", "Measured: density 9.21 g/cm³ (single crystal, 298 K).", "Measured: density 9.2 g/cm³ (sillenite).", "Measured: volume 15.63 Å³/atom (diffraction)."], "notes_on_the_results": {"notes": ["Through its 5 O, Bi shares an edge with 1 Bi, and corners with 8 Bi (Bi–O–Bi 103 to 120°) and 1 Si. Through its 4 O, Si shares corners with 12 Bi.", "The relaxed crystal is itself among the listed phases, one from the Materials Project, and the Materials Project or the COD lists a sample in its space group.", "No moments survive from a start with parallel spins.", "The band gap is indirect, from Γ to H. The least direct gap lies at a point near k = (0.6, 0, 0). Here k is in the reciprocal axes of the conventional cell.", "Its band edges weren't searched for again with spin–orbit coupling, so its gap with that may be too wide.", "Without spin–orbit coupling, a wide gap in r²SCAN of an oxide of Bi is typically within about 10% of the measured edge of absorption."]}, "run_times": {"relaxation_and_ground_state": ["The learned potential PET-MAD, first guess at the structure, which DFT may not use (33 atoms): 16 s on 4 vCPUs (AMD EPYC).", "r²SCAN single point, 2 runs (33 atoms, 3×3×3 k-mesh): 22 s and 57 s (spin-polarised) on 4 vCPUs.", "r²SCAN relaxation (33 atoms, 3×3×3 k-mesh, 7 steps): 28 s on 4 vCPUs (Intel Xeon 6975P-C).", "r²SCAN relaxation (33 atoms, 5×5×5 k-mesh, 2 steps): 3 s on one H100 GPU.", "r²SCAN single point with band energies, 2 runs (33 atoms, 3×3×3 k-mesh): 17 s (bands at 25 k-points) and 28 s (bands at 37 k-points) on 16 vCPUs (AMD EPYC).", "r²SCAN single point with band energies (33 atoms, 3×3×3 k-mesh, bands at 9 k-points): 34 s on 4 vCPUs (AMD EPYC).", "r²SCAN+SOC single point with band energies (33 atoms, 3×3×3 k-mesh, bands at 10 k-points): 28 s on 16 vCPUs (AMD EPYC).", "Together these used 30 vCPU-minutes and 3 s of an H100."]}}